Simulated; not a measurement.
{"formula": "Cs2LiAl3F12", "space_group": "R-3m", "property": "point defect", "of": {"defect": "F vacancy", "site": ["F", "18h", 0.1385, 0.8615, 0.9317]}, "method": {"name": "HSE06 supercell at one k-point, with the atoms held where r²SCAN left them after a search in PBEsol, and corrected for its size", "program": "VASP 6.6.1, with our DFT code for the band gap and the permittivities, and pydefect 0.10.1 for the correction", "known_error": "Seven anion vacancies' levels were 0.5 eV from measured ones on average."}, "notes": ["The remaining notes are on the crystal's structure and ground state.", "The gap of a halide in r²SCAN is typically 25 to 35% too narrow, by our tests."], "caution": "Some of these results are doubtful; see the notes after them.", "structure": {"cell": {"a": 6.974, "c": 17.488}, "sites": [["Cs", "6c", 0, 0, 0.373], ["Li", "3a", 0, 0, 0], ["Al", "9d", 0.5, 0, 0.5], ["F", "18h", 0.1255, 0.8745, 0.1821], ["F", "18h", 0.1385, 0.8615, 0.9317]], "relaxed_in": "r²SCAN", "starting_structure": "a measured one from the Crystallography Open Database"}, "values": {"host_band_gap_eV": 9.62, "stable_charges": [1, 0, -1], "transition_levels": [{"charges": "+1/0", "above_valence_band_eV": 7.47, "below_conduction_band_eV": 2.15}, {"charges": "0/-1", "above_valence_band_eV": 8.25, "below_conduction_band_eV": 1.36}]}, "ground_state": {"method": "r²SCAN", "program": "our DFT code", "energy_above_hull_meV_per_atom": 0, "magnetic_order": "none"}, "notes_on_the_results": {"notes": ["Charges from +1 to −1 were calculated, in a supercell of 72 atoms whose images lie 9.9 Å apart. There, at one mean-value k-point, away from Γ, VASP relaxed eight defect structures with PBEsol, and then, with r²SCAN, the best at each charge that the defect held. A relaxation stops, often at its first step in the second functional, once it is predicted to gain under 4 meV more in the first or 8 meV in the second, and that gain is counted. One that runs out of steps may have up to 50 meV left. The size correction (after Kumagai and Oba) uses a static permittivity of 5.5 to 8.2 by axis. Of two sites it is on the one that is lowest at a charge of +1, by 0.58 eV in PBEsol. Its other charges were started only there, and on another site its levels may differ.", "VASP then ran HSE06 on three of the defect's structures and on the perfect cell, with the atoms held. Those are the states that were stable in r²SCAN or might become so, and the hybrid hasn't tested any other charge. The valence-band top is the perfect cell's highest level, moved by r²SCAN's step from its k-point to the true top, and the gap of 9.6 eV is HSE06's by our DFT code.", "As the Fermi level rises through the gap, the defect's charge goes from +1 to 0, then −1. (+1/0) lies 7.47 eV above the valence-band top and 2.15 eV below the conduction-band bottom. (0/−1) lies 8.25 eV above the valence-band top and 1.36 eV below the conduction-band bottom.", "Counting from the valence-band top, the study from r²SCAN's energies, in the same gap, has (+1/0) at 7.41 eV; (0/−1) at 8.38 eV.", "At a charge of +1, its nearest Al (at first 1.75 Å away) moves about 0.35 Å outwards, and its nearest Li (at first 2.06 Å away) moves about 0.25 Å outwards. At a charge of 0, with one unpaired electron and 52% of the atoms' spin on one Al, its nearest Al (at first 1.75 Å away) moves about 0.05 Å inwards, and its nearest Li (at first 2.06 Å away) moves about 0.15 Å outwards. At a charge of −1, its nearest Al (at first 1.75 Å away) moves about 0.25 Å inwards, and its nearest Li (at first 2.06 Å away) moves about 0.15 Å inwards.", "HSE06 often makes so wide a gap too narrow, by a few tenths of an eV or, in the widest, by over 2 eV, so levels may lie further from one edge or both than is given, and one just inside the true gap may be missed."]}, "run_times": {"this_property": ["Our DFT code, r²SCAN single point (18 atoms, 50 k-points): 7 s on 4 vCPUs (AMD EPYC).", "Our DFT code, HSE06 single point with band energies (18 atoms, 3×3×3 k-mesh, bands at 1 k-point): 25 s on 16 vCPUs (AMD EPYC).", "Our DFT code, r²SCAN single point with band energies (18 atoms, 108 k-points, bands at 4 k-points): 10 s on 4 vCPUs (AMD EPYC).", "Our DFT code, r²SCAN DFPT Γ-point phonons, permittivity and Born charges with their ground state (18 atoms, 50 k-points, further k-points of its own for the field's response): 27 s on 16 vCPUs (AMD EPYC).", "pydefect, finite-size charge corrections, 9 runs: 2 to 4 s each on 4 vCPUs, summing to 23 s.", "Its runs, timed or not, include those on the perfect crystal, and the semilocal search for the defect's structures."]}}